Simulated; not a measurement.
{"property": "hyperfine couplings of a paramagnetic defect, as ESR and ENDOR would see them", "host": "silicon", "formula": "Si", "defect": "Ga on a site of Si next to an interstitial Fe", "symbol": "Ga_Si–Fe_i", "charge": 0, "spin_S": "3/2", "method": "Every coupling is calculated by DFT, and not measured, in the plane-wave PAW program VASP 6.6.1 (a patched build), with the tensors as in Szász, Hornos, Marsman and Gali (Phys. Rev. B 88, 075202). Each is under its method's name: the screened hybrid HSE06; DD-PBE0, an unscreened hybrid with a share of 1/ε∞ = 0.089 of exact exchange (with ε∞ from HSE06 in our DFT code); the meta-GGA r²SCAN; or the GGA PBEsol. With less exact exchange a trapped carrier tends to spread further. The cell has 216 sites, on r²SCAN's lattice from our DFT code, with the Γ point alone, a cutoff of 400 eV and the PAW files Fe_pv, Ga_GW and Si_GW. The starting structure and the spin came from an earlier search over sites, shapes and spins, in r²SCAN and HSE06 in our DFT code. HSE06 relaxed it at that spin, aiming at forces under 0.05 eV/Å. Each method was then made self-consistent at that one structure and spin, from HSE06's orbitals. To show the one k-point's error, which is probably smaller in the hybrids, PBEsol was also run on a 2×2×2 Monkhorst–Pack mesh. The contact term includes VASP's perturbative term for the core's polarisation at Fe, which VASP finds with a GGA's potential in every method. It leaves out the frozen core's polarisation at Ga and Si. No quadrupole coupling is given for Ga, as the field gradient there depends too much on the PAW file or on spin–orbit coupling. No zero-field splitting is given, since this method can't give one for spins on heavier atoms or on separate anions. The calculation is scalar-relativistic, with no spin–orbit coupling, and so has no g shift and no orbital term. It has no vibrations either. Nuclear spins, moments and abundances are from EasySpin's table, after Stone (IAEA INDC(NDS)-0658 and 0650).", "lab_check": "For transition-metal guests' own nuclei, the method missed its check against 28 measured couplings: HSE06's median error in a coupling's size was 39%, with 8 within 30%. DD-PBE0's was 39%, r²SCAN's 51% and PBEsol's 48%. Even the 16 d³ and d⁵ ions of V to Fe, which have little orbital moment, were all too small in size in HSE06, by 30 to 57%. The 5 d⁷ and d⁸ ions of Co, Ni and Cu, whose orbital term is left out, were all too large, by 15 to 216%. For nuclei other than transition-metal guests' own, the method passed its check against 73 measured couplings of 45 centres: HSE06's median error in a coupling's size was 7%, with 65 within 30%. DD-PBE0's was 7%, r²SCAN's 10% and PBEsol's 19%. HSE06's median error in 16 measured quadrupole couplings' sizes was 8%, and 58 of 71 centres had the point group of their source's model. Signs weren't checked, and many of the measured values were read from abstracts or from others' tables. Another 8 measured centres have no finished calculation.", "known_error": "In tests in HSE06 on a few centres, the largest coupling of the atom with the most spin changed by up to 7% in a cell twice as large (5 centres, in SiC, AlN, Si₃N₄ and HfO₂), by up to 3% with a higher cutoff and finer grids (9 centres), and by under 1% when relaxed further (10). In the first two of those tests, weaker couplings changed by up to 11% and 6%. All of those were at the Γ point. For five more centres in smaller cells of InGaZnO₄, In₂O₃ and ZnO, three of them at a mean-value point, the higher cutoff and finer grids changed none by over 4%. In narrower gaps the spin reaches further, and the errors are larger: for Se⁺ in Si, in PBEsol, 512 sites on a mesh changed the nearest Si's coupling by about 20%, and a weaker one by over a factor of two. Each PAW file was tested on a few small radicals or free ions, against all-electron X2C in PySCF in the same functional, with the coupling's operator by our own code. Each isotope below has VASP's error in a for the worst test with s-like spin, and for the worst with pure p or d spin, whose a comes from polarisation alone, where there was such a test. Those errors are percentages of the all-electron HSE06 value, and a positive one lies on the side away from zero. With p or d spin, much of r²SCAN's and PBEsol's difference from HSE06 in a is this error in the core's treatment, so b and the atoms' spins compare the functionals more fairly. The field gradients weren't tested in that way. Quadrupole couplings of B, Zn, Ga, Ge and In may be somewhat off. Searching 61 defects again, with three times the random moves, found a lower state at 7 of their 183 stable charges (4%).", "definitions": "Couplings are for H = S·A·I, with the state's whole spin S, and include the sign of the isotope's magnetic moment. The isotropic part a is the contact term. The axial part b is half of the dipolar principal value of largest size, so an axial tensor has a + 2b along its axis and a − b across it. At g = 2, 28.0 MHz splits a line by 1 mT. Vzz is the electric field gradient's principal value of largest size, and η is |Vxx − Vyy|/|Vzz|. In the methods other than HSE06, b and Vzz are from the principal values whose axes lie nearest to HSE06's. An atom's spin is the net spin, in electrons, of all the space that is nearer to it than to any other atom, so a vacancy's is shared among its neighbours. The parts by angular momentum are those within its PAW sphere, which misses much of a diffuse orbital and can take in some of a neighbour's. Places are in Å from the defect's middle. They and the axes are in the Cartesian frame of the primitive cell below. A small v is a vacancy.", "notes": ["Spin lies in the d shell of Fe. Except in high-spin d⁵ and octahedral d³, the missing orbital term can change its couplings by up to a factor of three, or even their sign."], "structure_in_HSE06": {"in_words": "One Ga lies on a 4-fold site of Si, with 4 Si at 2.33 to 2.44 Å and 1 Fe at 2.49 Å. One Fe lies between the sites, with 9 Si at 2.44 to 2.80 Å and 1 Ga at 2.49 Å. Those two atoms are 2.49 Å apart.", "atoms_as_element_x_y_z_spin": ["Ga 0.72 0.72 0.72 0.02", "Fe -0.72 -0.72 -0.72 2.80", "Si 2.06 2.06 2.06 0.00", "Si -2.16 -2.16 0.63 0.03", "Si 1.98 -0.76 -0.76 0.01", "Si -0.76 1.98 -0.76 0.01", "Si -0.76 -0.76 1.97 0.01", "Si 0.63 -2.16 -2.16 0.03", "Si -2.16 0.63 -2.16 0.03", "Si -3.51 -0.75 -0.76 -0.02", "Si -0.75 -3.51 -0.76 -0.02", "Si -0.75 -0.75 -3.51 -0.02"]}, "spin_on_all_atoms_by_element": {"HSE06": {"Fe": 2.8, "Ga": 0.03, "Si": 0.18}, "DD-PBE0": {"Fe": 2.57, "Ga": 0.05, "Si": 0.39}, "r²SCAN": {"Fe": 2.63, "Ga": 0.04, "Si": 0.33}, "PBEsol": {"Fe": 2.22, "Ga": 0.08, "Si": 0.7}, "PBEsol on the mesh": {"Fe": 2.29, "Ga": 0.07, "Si": 0.64}}, "isotopes": {"⁶⁹Ga": {"I": "3/2", "γ/2π_MHz/T": 10.248, "Q_barn": 0.171, "natural_abundance_percent": 60.108, "tests_on_radicals": {"with s-like spin": {"all_electron_a_in_HSE06_MHz": 1783, "VASP's_error_percent": {"HSE06": 1, "r²SCAN": -4, "PBEsol": 1}}, "with pure p spin": {"all_electron_a_in_HSE06_MHz": -310, "VASP's_error_percent": {"HSE06": 6, "r²SCAN": 39, "PBEsol": 2}}, "VASP's_error_in_b_in_HSE06_percent": 3}}, "⁵⁷Fe": {"I": "1/2", "γ/2π_MHz/T": 1.379, "natural_abundance_percent": 2.119, "tests_on_radicals": {"with pure d spin": {"all_electron_a_in_HSE06_MHz": -40.0, "VASP's_error_percent": {"HSE06": -3, "r²SCAN": 23, "PBEsol": 2}}}}, "²⁹Si": {"I": "1/2", "γ/2π_MHz/T": -8.465, "natural_abundance_percent": 4.6832, "tests_on_radicals": {"with s-like spin": {"all_electron_a_in_HSE06_MHz": -416, "VASP's_error_percent": {"HSE06": 1, "r²SCAN": -5, "PBEsol": 2}}, "with pure p spin": {"all_electron_a_in_HSE06_MHz": -145, "VASP's_error_percent": {"HSE06": 3, "r²SCAN": -15, "PBEsol": 8}}, "VASP's_error_in_b_in_HSE06_percent": -1}}}, "about_the_shells": "No symmetry was imposed on the runs. The approximate point group has those of the crystal's operations that keep the nearby atoms within 0.07 Å (0.2 Å in a flexible network, if its bonds match), and the main spins and their couplings within 15%, in HSE06 or on a mesh if one was run. Spins and tensors are averaged over it, since the supercell and its k-point often have less symmetry than the defect. Where they split like nuclei by more than that, the group found is too low. A shell is the nuclei of one element that lie about as far from the defect's middle and whose principal values match within about 5% of the largest, by symmetry or by chance. Its values are their mean, and its place, neighbours and axis are those of one of them. Only the defect's own atoms, those with the most spin and the most strongly coupled are given, and none that lies nearly as close to the defect's image in the next cell. The values are for one frozen structure, whose spin can be gathered on fewer atoms than ESR finds. A real centre that hops or tunnels between like distortions shows their average, and one on another of the host's sites may differ.", "approximate_point_group": "C3v", "shells": [{"nucleus": "⁶⁹Ga", "count": 1, "role": "the defect's own", "place_Å": "0.72 0.72 0.72", "from_the_nearest_atom_with_the_most_spin_Å": 2.49, "neighbours": "4 Si at 2.33 to 2.44 Å and 1 Fe at 2.49 Å", "spin_on_each_atom": {"HSE06": 0.025, "DD-PBE0": 0.046, "r²SCAN": 0.043, "PBEsol": 0.079, "PBEsol on the mesh": 0.065}, "spin_in_its_sphere_in_HSE06": {"s": -0.003, "p": 0.019, "d": 0.006}, "isotropic_a_MHz": {"HSE06": -16.5, "DD-PBE0": -14.5, "r²SCAN": -11.6, "PBEsol": -10.1, "PBEsol on the mesh": -10.8}, "axial_b_MHz": {"HSE06": -3.4, "DD-PBE0": -4.06, "r²SCAN": -4.35, "PBEsol": -3.92, "PBEsol on the mesh": -3.76}, "principal_values_in_HSE06_MHz": [-23.3, -13.1, -13.1], "axis_of_b_in_HSE06": "0.58 0.58 0.58"}, {"nucleus": "⁵⁷Fe", "count": 1, "role": "the defect's own and the one with the most spin in HSE06", "place_Å": "-0.72 -0.72 -0.72", "neighbours": "9 Si at 2.44 to 2.80 Å and 1 Ga at 2.49 Å", "spin_on_each_atom": {"HSE06": 2.799, "DD-PBE0": 2.568, "r²SCAN": 2.626, "PBEsol": 2.224, "PBEsol on the mesh": 2.294}, "spin_in_its_sphere_in_HSE06": {"s": 0.017, "p": 0.017, "d": 2.727}, "isotropic_a_MHz": {"HSE06": -14.6, "DD-PBE0": -12.9, "r²SCAN": -10.0, "PBEsol": -11.5, "PBEsol on the mesh": -11.2}, "core's_part_of_a_in_HSE06_MHz": -30.2, "axial_b_MHz": {"HSE06": 3.14, "DD-PBE0": 3.2, "r²SCAN": 2.62, "PBEsol": 2.23, "PBEsol on the mesh": 3.05}, "principal_values_in_HSE06_MHz": [-17.8, -17.8, -8.37], "axis_of_b_in_HSE06": "0.58 0.58 0.58"}, {"nucleus": "²⁹Si", "count": 3, "place_Å": "-0.76 -0.76 1.97", "from_the_nearest_atom_with_the_most_spin_Å": 2.69, "neighbours": "3 Si at 2.35 to 2.39 Å, 1 Ga at 2.44 Å and 1 Fe at 2.69 Å", "spin_on_each_atom": {"HSE06": 0.015, "DD-PBE0": 0.031, "r²SCAN": 0.028, "PBEsol": 0.041, "PBEsol on the mesh": 0.042}, "spin_in_its_sphere_in_HSE06": {"s": 0.003, "p": 0.005, "d": 0.001}, "isotropic_a_MHz": {"HSE06": -8.92, "DD-PBE0": -9.93, "r²SCAN": -10.7, "PBEsol": -9.44, "PBEsol on the mesh": -11.2}, "axial_b_MHz": {"HSE06": -1.07, "DD-PBE0": -1.56, "r²SCAN": -1.5, "PBEsol": -1.77, "PBEsol on the mesh": -1.72}, "principal_values_in_HSE06_MHz": [-11.0, -8.24, -7.46], "axis_of_b_in_HSE06": "0.70 0.70 -0.16"}, {"nucleus": "²⁹Si", "count": 3, "place_Å": "-3.51 -0.75 -0.76", "from_the_nearest_atom_with_the_most_spin_Å": 2.79, "neighbours": "4 Si at 2.35 to 2.39 Å and 1 Fe at 2.79 Å", "spin_on_each_atom": {"HSE06": -0.021, "DD-PBE0": -0.015, "r²SCAN": -0.023, "PBEsol": -0.007, "PBEsol on the mesh": -0.007}, "spin_in_its_sphere_in_HSE06": {"s": 0.001, "p": -0.011, "d": 0.002}, "isotropic_a_MHz": {"HSE06": -4.97, "DD-PBE0": -5.78, "r²SCAN": -4.62, "PBEsol": -5.69, "PBEsol on the mesh": -6.54}, "axial_b_MHz": {"HSE06": 0.81, "DD-PBE0": 0.82, "r²SCAN": 0.97, "PBEsol": 0.73, "PBEsol on the mesh": 0.72}, "principal_values_in_HSE06_MHz": [-6.2, -5.36, -3.36], "axis_of_b_in_HSE06": "0.00 -0.71 0.71"}, {"nucleus": "²⁹Si", "count": 1, "place_Å": "2.06 2.06 2.06", "from_the_nearest_atom_with_the_most_spin_Å": 4.82, "neighbours": "1 Ga at 2.33 Å and 3 Si at 2.34 Å", "spin_on_each_atom": {"HSE06": 0.005, "DD-PBE0": 0.02, "r²SCAN": 0.019, "PBEsol": 0.035, "PBEsol on the mesh": 0.031}, "spin_in_its_sphere_in_HSE06": {"s": 0.001, "p": 0.002}, "isotropic_a_MHz": {"HSE06": -3.52, "DD-PBE0": -4.66, "r²SCAN": -5.56, "PBEsol": -3.92, "PBEsol on the mesh": -5.26}, "axial_b_MHz": {"HSE06": -0.34, "DD-PBE0": -1.03, "r²SCAN": -1.02, "PBEsol": -1.7, "PBEsol on the mesh": -1.48}, "principal_values_in_HSE06_MHz": [-4.2, -3.19, -3.19], "axis_of_b_in_HSE06": "0.58 0.58 0.58"}, {"nucleus": "²⁹Si", "count": 3, "place_Å": "-4.84 -2.12 -2.13", "from_the_nearest_atom_with_the_most_spin_Å": 4.58, "neighbours": "4 Si at 2.35 to 2.36 Å", "spin_on_each_atom": {"HSE06": 0.005, "DD-PBE0": 0.005, "r²SCAN": 0.005, "PBEsol": 0.006, "PBEsol on the mesh": 0.006}, "spin_in_its_sphere_in_HSE06": {"s": 0.001, "p": 0.003}, "isotropic_a_MHz": {"HSE06": -2.87, "DD-PBE0": -2.72, "r²SCAN": -3.12, "PBEsol": -1.73, "PBEsol on the mesh": -2.91}, "axial_b_MHz": {"HSE06": -0.36, "DD-PBE0": -0.41, "r²SCAN": -0.41, "PBEsol": -0.48, "PBEsol on the mesh": -0.41}, "principal_values_in_HSE06_MHz": [-3.6, -2.56, -2.45], "axis_of_b_in_HSE06": "0.71 0.50 0.50"}, {"nucleus": "²⁹Si", "count": 3, "place_Å": "0.63 -2.16 -2.16", "from_the_nearest_atom_with_the_most_spin_Å": 2.45, "neighbours": "4 Si at 2.34 to 2.39 Å and 1 Fe at 2.45 Å", "spin_on_each_atom": {"HSE06": 0.032, "DD-PBE0": 0.044, "r²SCAN": 0.046, "PBEsol": 0.054, "PBEsol on the mesh": 0.052}, "spin_in_its_sphere_in_HSE06": {"s": 0.001, "p": 0.017, "d": -0.003}, "isotropic_a_MHz": {"HSE06": -2.19, "DD-PBE0": -0.07, "r²SCAN": -4.91, "PBEsol": 2.1, "PBEsol on the mesh": 0.61}, "axial_b_MHz": {"HSE06": 0.99, "DD-PBE0": 1.34, "r²SCAN": 1.57, "PBEsol": 1.56, "PBEsol on the mesh": 1.47}, "principal_values_in_HSE06_MHz": [-3.36, -3.0, -0.21], "axis_of_b_in_HSE06": "-0.48 0.62 0.62"}, {"nucleus": "²⁹Si", "count": 3, "place_Å": "2.00 -3.50 -3.51", "from_the_nearest_atom_with_the_most_spin_Å": 4.79, "neighbours": "4 Si at 2.34 to 2.36 Å", "spin_on_each_atom": {"HSE06": 0.001, "DD-PBE0": 0.005, "r²SCAN": 0.005, "PBEsol": 0.011, "PBEsol on the mesh": 0.009}, "spin_in_its_sphere_in_HSE06": {"s": -0.001, "d": 0.001}, "isotropic_a_MHz": {"HSE06": 2.99, "DD-PBE0": 2.69, "r²SCAN": 2.96, "PBEsol": 2.35, "PBEsol on the mesh": 1.71}, "axial_b_MHz": {"HSE06": -0.22, "DD-PBE0": -0.41, "r²SCAN": -0.42, "PBEsol": -0.65, "PBEsol on the mesh": -0.48}, "principal_values_in_HSE06_MHz": [3.26, 3.16, 2.54], "axis_of_b_in_HSE06": "0.63 -0.55 -0.55"}], "agreement_between_methods": {"about": "Each is against HSE06. The overlap is 1 − Σ|s − s′|/Σ(|s| + |s′|) over all atoms, and is 1 where their spins are the same. The counts and the mean are over the shells above that have a principal value of 5 MHz or more in HSE06, and the mean is of the changes' sizes, in the principal value whose axis lies nearest to that of HSE06's largest.", "DD-PBE0": {"overlap_of_the_atoms'_spins": 0.92, "shells_with_the_same_sign_of_a": "4 of 4", "same_strongest_shell": true, "mean_change_in_the_largest_principal_value_percent": 11}, "r²SCAN": {"overlap_of_the_atoms'_spins": 0.94, "shells_with_the_same_sign_of_a": "4 of 4", "same_strongest_shell": true, "mean_change_in_the_largest_principal_value_percent": 17}, "PBEsol": {"overlap_of_the_atoms'_spins": 0.81, "shells_with_the_same_sign_of_a": "4 of 4", "same_strongest_shell": true, "mean_change_in_the_largest_principal_value_percent": 19}}, "host_crystal": {"space_group": "Fd-3m", "primitive_cell_Å": ["0.0000 2.7221 -2.7221", "-2.7221 -2.7221 0.0000", "0.0000 2.7221 2.7221"], "supercell_matrix": [[-3, -6, -3], [-3, 0, 3], [-3, 0, -3]], "nearest_image_Å": 16.3}, "run_times": ["a rough start in PBEsol or PBEsol+U, an HSE06 relaxation, and the couplings in HSE06 and then in the three other methods, and in PBEsol on a mesh, in VASP (217 atoms): 6,178 s on 32 vCPUs (AMD EPYC)."]}